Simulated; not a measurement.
{"formula": "Ga2HfF6", "space_group": "P4_2/mnm", "property": "relaxed structure and formation energy", "method": {"name": "r²SCAN+rVV10", "program": "dft", "known_error": "On layered crystals in our tests, it missed measured formation enthalpies by 0.08 eV per atom and volumes by 1.9% on average; but in 131 F-rich crystals, r²SCAN+rVV10, mostly without a U, made every volume smaller than the measured one, by 6% on average. Its competing phases and elements may have used any of our builds. Put on one zero, their energies agreed within 0.13 meV per atom in nine of ten, but about one magnetic run in fifty ended in another state."}, "notes": ["The values with spin–orbit coupling rest on a further run, with no atom moved. All the others leave it out.", "The hull is built from a list of measured and predicted phases of these elements, in the same method. Most of those were relaxed by a learned potential and then loosely by DFT, which in a few left the potential's cell as it was.", "In our tests the cohesive energies of 22 transition metals missed by 0.4 eV per atom on average, and a compound carries its elements' errors in proportion.", "A label such as F1 counts that element's sites, in the structure's order.", "Our list of phases has no other structure of this formula, so none was compared.", "The gap of a halide in r²SCAN+rVV10 is typically 25 to 35% too narrow, by our tests."], "caution": "Some of these results are doubtful; see the notes after them.", "structure": {"cell": {"a": 5.014, "c": 13.02}, "sites": [["Ga", "4e", 0, 0, 0.3445], ["Hf", "2a", 0, 0, 0], ["F", "4f", 0.2867, 0.2867, 0], ["F", "8j", 0.305, 0.305, 0.3903]], "relaxed_in": "r²SCAN+rVV10", "before_relaxation": {"source": "a calculated one from the Alexandria database", "space_group": "P4_2/mnm", "cell": {"a": 5.502, "c": 11.358}, "sites": [["Ga", "4e", 0, 0, 0.3404], ["Hf", "2a", 0, 0, 0], ["F", "4f", 0.26, 0.26, 0], ["F", "8j", 0.3206, 0.3206, 0.3722]]}}, "values": {"formation_energy_eV_per_atom": -2.934, "energy_above_hull_meV_per_atom": 227, "cohesive_energy_eV_per_atom": 4.94, "band_gap_eV": 3.86, "gap_is_direct": false, "least_direct_gap_eV": 4.23, "density_g_per_cm3": 4.38, "volume_Å3_per_atom": 18.18, "magnetic_order": "none", "formation_energy_with_spin_orbit_eV_per_atom": -2.931, "band_gap_with_spin_orbit_eV": 3.85, "least_direct_gap_with_spin_orbit_eV": 4.23, "dimensions_of_bonding": 2, "is_polar": false, "nearest_neighbours_Å": {"Hf–F": 1.99, "Ga–F": 2.24}, "neighbours": {"Ga": "4 F (2 at 2.24 and 2 at 2.53 Å, the nearest two 149° apart) [GaF₄, all to one side, with angles of 74, 78 and 149°]", "Hf": "6 F (4 at 1.99 and 2 at 2.03 Å) [HfF₆ octahedron]", "F1": "1 Hf at 2.03 Å and 2 Ga at 2.53 Å", "F2": "1 Hf at 1.99 Å and 1 Ga at 2.24 Å (Hf–F–Ga 149°)"}, "lowest_mixture_of_other_formulas": [{"formula": "HfF4", "space_group": "P2_1/c", "share_of_atoms": 0.556, "formation_energy_eV_per_atom": -4.119, "structure_is_by_analogy": true}, {"formula": "GaF3", "space_group": "R-3c", "share_of_atoms": 0.296, "formation_energy_eV_per_atom": -2.944, "structure_is_from": "the Materials Project"}, {"formula": "Ga", "share_of_atoms": 0.148}], "energy_above_that_mixture_meV_per_atom": 227}, "notes_on_the_results": {"notes": ["DFT reaches this structure both by itself and after a learned potential has taken the relaxation's first steps. No distortion of lower symmetry was looked for, except any that an order of spins or orbitals brings, so the crystal may be unstable against one.", "The crystal's relaxation moved far from the starting structure.", "Through its 4 F, Ga shares an edge with 1 Ga, and corners with 4 Hf. Through its 6 F, Hf shares corners with 8 Ga.", "The strongest bonds, judged by their lengths, form layers, and the shortest contact between those is Ga–F at 3.36 Å.", "The formation energy is relative to α-Ga, hcp Hf and F₂ molecules.", "The HfF₄ in the mixture lies 9 meV per atom below a measured form, which is in space group C2/c (COD 1539700).", "No moments survive from a start with parallel spins.", "The band gap is indirect, from Γ to a point near k = (0.38, 0, 0.01). The least direct gap lies at a point near k = (0.27, 0, 0). Here k is in the reciprocal axes of the conventional cell."]}, "run_times": {"relaxation_and_ground_state": ["The learned potential PET-MAD, first guess at the structure, which DFT may not use (18 atoms): 14 s on 4 vCPUs (AMD EPYC).", "r²SCAN+rVV10 single point, 3 runs (18 atoms): from 10 s (16 k-points) to 19 s (32 k-points, spin-polarised) on 4 vCPUs (AMD EPYC), summing to 45 s.", "r²SCAN+rVV10 relaxation, 2 runs (18 atoms): 9 s (128 k-points, 2 steps) and 11 s (32 k-points, 6 steps) on 16 vCPUs (AMD EPYC).", "r²SCAN+rVV10 relaxation, 2 runs (18 atoms, 16 k-points): 18 s (5 steps) and 23 s (7 steps) on 4 vCPUs (AMD EPYC).", "r²SCAN+rVV10 single point with band energies (18 atoms, 32 k-points, bands at 44 k-points): 9 s on 16 vCPUs (AMD EPYC).", "r²SCAN+rVV10 single point with band energies, 2 runs (18 atoms, 32 k-points): 15 s (bands at 11 k-points) and 20 s (bands at 21 k-points) on 4 vCPUs (AMD EPYC).", "r²SCAN+rVV10+SOC single point with band energies (18 atoms, 16 k-points, bands at 13 k-points): 11 s on 16 vCPUs (AMD EPYC).", "Together these used 20 vCPU-minutes."]}}